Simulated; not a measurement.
{"formula": "Rb3K3Te2S4", "space_group": "P-62m", "property": "band gap", "method": {"name": "HSE06, without phonons or spin–orbit coupling, but for the values that name the coupling", "program": "dft", "known_error": "In our tests on 150 semiconductors to which it gave 1 to 4 eV, HSE06 missed the measured gap by 0.3 eV on average, and was up to about 1 eV too narrow in ionic ones."}, "notes": ["The change that spin–orbit coupling makes to the gap is from HSE06 made self-consistent with it.", "In our tests on 16 gaps under 4 eV, HSE06 with the coupling was 0.2 eV narrower than measured on average, and it can be 1 eV narrower in an ionic crystal."], "structure": {"cell": {"a": 8.91, "c": 6.272}, "sites": [["Rb", "3f", 0.382, 0, 0], ["K", "3g", 0.6614, 0, 0.5], ["Te", "2e", 0, 0, 0.2218], ["S", "4h", "1/3", "2/3", 0.3293]], "relaxed_in": "r²SCAN+rVV10", "starting_structure": "a calculated one from the Open Quantum Materials Database"}, "values": {"band_gap_eV": 1.2, "gap_type": "indirect", "valence_top_at": "Γ", "conduction_bottom_at": "A", "least_direct_gap_eV": 1.73, "least_direct_gap_at": "A", "band_gap_with_spin_orbit_eV": 0.99, "least_direct_gap_with_spin_orbit_eV": 1.74}, "ground_state": {"method": "r²SCAN+rVV10", "program": "dft", "energy_above_hull_meV_per_atom": 30, "band_gap_eV": 0.7, "band_gap_with_spin_orbit_eV": 0.52, "magnetic_order": "none"}, "run_times": {"this_property": ["HSE06 single point with band energies, 2 runs (12 atoms): 7 s (12 k-points, bands at 1 k-point) and 25 s (45 k-points, bands at 4 k-points) on 16 vCPUs (AMD EPYC).", "HSE06+SOC single point with band energies (12 atoms, 12 k-points, bands at 1 k-point): 1.7 min on 16 vCPUs (Intel Xeon).", "Together these used 35 vCPU-minutes."]}}